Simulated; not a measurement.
{"formula": "RbTcF5", "space_group": "C2/c", "property": "relaxed structure and formation energy", "method": {"name": "r²SCAN", "program": "dft", "known_error": "On oxides and halides in our tests, it missed measured formation enthalpies by 0.07 eV per atom and volumes by 1% on average. Its competing phases and elements may have used any of our builds. Put on one zero, their energies agreed within 0.13 meV per atom in nine of ten, but about one magnetic run in fifty ended in another state."}, "notes": ["DFT took every step of the relaxation. No distortion of lower symmetry was looked for, except any that an order of spins or orbitals brings, so the crystal may be unstable against one.", "The hull is built from a list of measured and predicted phases of these elements, in the same method. Most of those were relaxed by a learned potential and then loosely by DFT, which in a few left the potential's cell as it was.", "In our tests the cohesive energies of 22 transition metals missed by 0.4 eV per atom on average, and a compound carries its elements' errors in proportion.", "The density takes Tc's mass number as 98.", "A label such as F1 counts that element's sites, in the structure's order.", "The formation energy is relative to bcc Rb, hcp Tc and F₂ molecules.", "Technetium has no stable isotope, so this crystal is radioactive.", "r²SCAN can choose the wrong magnetic order, or give one to a crystal that really has none."], "caution": "Some of these results are doubtful; see the notes after them.", "values": {"formation_energy_eV_per_atom": -2.69, "energy_above_hull_meV_per_atom": 33, "cohesive_energy_eV_per_atom": 4.32, "band_gap_eV": 1.84, "gap_is_direct": false, "least_direct_gap_eV": 1.88, "density_g_per_cm3": 3.86, "volume_Å3_per_atom": 17.11, "magnetic_order": "antiferromagnetic", "kind_of_order_is_decided_in_this_method": true, "net_moment_μB_per_formula_unit": 0.0, "dimensions_of_bonding": 3, "is_polar": false, "nearest_neighbours_Å": {"Tc–F": 1.91, "Rb–F": 2.85}, "neighbours": {"Rb": "9 F at 2.85 to 3.10 Å", "Tc": "6 F (2 at 1.91, 2 at 1.92 and 2 at 2.00 Å) [TcF₆ octahedron]", "F1": "2 Tc at 2.00 Å (147° apart) and 1 Rb at 3.10 Å", "F2": "1 Tc at 1.91 Å and 2 Rb at 2.85 and 3.04 Å", "F3": "1 Tc at 1.92 Å and 2 Rb at 2.87 and 2.88 Å"}, "shortest_distances_of_other_pairs_Å": {"Tc–Tc": 3.84, "Rb–Rb": 3.88}, "lowest_mixture_of_other_formulas": [{"formula": "Rb2TcF6", "space_group": "P-3m1", "share_of_atoms": 0.643, "formation_energy_eV_per_atom": -2.873}, {"formula": "TcF4", "space_group": "Fdd2", "share_of_atoms": 0.357, "formation_energy_eV_per_atom": -2.376, "structure_is_from": "our own calculations"}], "energy_above_that_mixture_meV_per_atom": 6}, "structure": {"cell": {"a": 7.915, "b": 7.884, "c": 7.686, "beta": 92.69}, "sites": [["Rb", "4e", 0, 0.4664, 0.25], ["Tc", "4a", 0, 0, 0], ["F", "4e", 0, 0.0726, 0.25], ["F", "8f", -0.0548, 0.2298, 0.94], ["F", "8f", 0.2366, -0.0509, 0.4953]], "relaxed_in": "r²SCAN", "before_relaxation": {"source": "a calculated one from the Alexandria database", "space_group": "C2/c", "cell": {"a": 9.961, "b": 7.708, "c": 7.977, "beta": 111.11}, "sites": [["Rb", "4e", 0, 0.4678, 0.25], ["Tc", "4a", 0, 0, 0], ["F", "4e", 0, 0.0593, 0.25], ["F", "8f", 0.0356, 0.2458, 0.9773], ["F", "8f", 0.2045, 0.0456, 0.6008]]}}, "notes_on_the_results": {"notes": ["The crystal's relaxation moved far from the starting structure.", "Through its 6 F, Tc shares corners with 2 Tc (Tc–F–Tc 147°). That count leaves out Rb.", "The crystal lies 33 meV per atom above another structure of this formula, one built by analogy in space group P2_12_12_1. That structure has a formation energy of −2.723 eV per atom and 16.0 Å³ per atom, and is listed with 28 atoms in its primitive cell. On its own mesh of k-points, that structure's gap is 2.6 eV in r²SCAN (a full calculation may find another magnetic order, and a gap that differs by about 1 eV).", "The band gap is indirect, from the zone-boundary point k = (1, 0, −0.5) to Γ. The least direct gap lies at the zone-boundary point k = (1, 0, 0). Here k is in the reciprocal axes of the conventional cell.", "Without a U, the gap in r²SCAN of a compound with moments on an open d shell can be several times too narrow."]}, "run_times": {"relaxation_and_ground_state": ["The learned potential PET-MAD, first guess at the structure, which DFT may not use (14 atoms): 15 s on 4 vCPUs (Intel Xeon).", "r²SCAN single point, 20 runs: from 7 s (14 atoms, 30 k-points, light settings) to 25 s (28 atoms, 15 k-points, spin-polarised, light settings) on 4 vCPUs, summing to 4.9 min.", "r²SCAN single point, 13 runs (spin-polarised): from 4 s (14 atoms, 75 k-points, light settings) to 15 s (14 atoms, 192 k-points) on 16 vCPUs, summing to 1.7 min.", "r²SCAN relaxation, 6 runs (14 atoms, spin-polarised): from 7 s (36 k-points, 5 steps) to 24 s (32 k-points, 10 steps) on 16 vCPUs, summing to 78 s.", "r²SCAN single point with band energies, 2 runs (14 atoms, 192 k-points, spin-polarised): 24 s (bands at 36 k-points) and 38 s (bands at 143 k-points) on 16 vCPUs (Intel Xeon).", "Together these used 85 vCPU-minutes."]}}